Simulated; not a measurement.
{"formula": "Y2AuSn3", "space_group": "Fmmm", "property": "Mössbauer parameters", "of": {"nucleus": "197Au"}, "method": {"name": "r²SCAN", "program": "dft", "known_error": "Those of linear gold(I) were 11 to 38% too small, and those of square-planar gold(III) up to 1.9 mm/s off, most of all where the measured one is near zero."}, "notes": ["Spin–orbit coupling is left out, which can move the gradients at and beside Au and Sn. In our tests it moved some heavy elements' by next to nothing, and Bi's in Bi₂Se₃ by over half.", "Where the asymmetry is near 1, the signs and Vzz's axis say little.", "The line was fitted to shifts from −1.47 to +2.45 mm/s, so one outside that range may be further off."], "values": {"sites": {"Au": {"isomer_shift_mm_per_s": null, "quadrupole_splitting_mm_per_s": 1.02, "Vzz_1e21_V_per_m2": 8.45, "asymmetry": 0.92, "Vzz_axis": "along b"}}}, "structure": {"cell": {"a": 9.656, "b": 8.095, "c": 15.768}, "sites": [["Y", "8f", 0.25, 0.25, 0.25], ["Y", "8h", 0, 0.2455, 0], ["Au", "8i", 0, 0, 0.331], ["Sn", "8i", 0, 0, 0.1646], ["Sn", "16n", 0.263, 0, 0.0874]], "relaxed_in": "r²SCAN", "starting_structure": "a guess, made by putting other elements into a known structure and scaling its cell"}, "ground_state": {"method": "r²SCAN", "program": "dft", "energy_above_hull_meV_per_atom": 253, "magnetic_order": "none"}, "notes_on_the_results": {"notes": ["The parameters are for atoms at rest. Velocities are for the γ ray of 77.3 keV. The splitting has the sign of eQVzz, for the ground level's tabulated quadrupole moment Q of +547 mb (Stone, IAEA, INDC(NDS)-0833, 2021).", "At Au the isomer shift comes out as +2.92 mm/s.", "At Au, a coarser mesh of k-points changes the quadrupole splitting by 0.05 mm/s.", "By Löwdin's projections in the DFT code, Au's d orbitals hold 9.64 electrons, and dxy + dx²−y² − (dxz + dyz)/2 − dz² is −0.10, with z along the axis of Vzz. These counts move charge from anions to cations, so they compare only between sites with like neighbours, and to about 0.03 electron. A positive imbalance makes Vzz more positive, but uneven p orbitals, which aren't counted, often outweigh it.", "The isomer shift is against a source in Pt, from the density at the nucleus by a straight line that is fitted to the measured shifts of 12 sites. It misses those by nearly a fifth of their range, so the shift isn't given as a value.", "The remaining notes are on the crystal's structure and ground state.", "Started from a learned potential's guess instead, DFT relaxes the crystal into another form, with space group Fmmm and 24.77 Å³ per atom, which is 6 meV per atom lower, and which the energy above the hull doesn't count."]}, "run_times": {"this_property": ["r²SCAN single point with electric field gradients (12 atoms, 600 k-points): 3.6 min on 4 vCPUs (Intel Xeon).", "r²SCAN single point with electric field gradients on a coarser k-mesh as a check (12 atoms, 288 k-points): 37 s on 4 vCPUs (Intel Xeon).", "r²SCAN single point (12 atoms, 288 k-points): 15 s on 16 vCPUs (AMD EPYC).", "Together these used 21 vCPU-minutes."]}}